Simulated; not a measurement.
{"formula": "MoB3", "space_group": "R-3m", "property": "electron–phonon coupling and superconductivity", "method": {"name": "Harmonic phonons and their coupling to the electrons by linear response in r²SCAN, without spin–orbit coupling, and then the isotropic Eliashberg equations, with an assumed μ* of 0.13, the conventional value (arXiv:cond-mat/9604124), which we take at the phonons' root mean square energy", "program": "dft", "known_error": "In our tests on 39 superconductors it gave 0.3 to 5.5 times the measured transition temperature, and typically 1.3 times, on 20 its λ was typically 1.5 times the value inferred from experiment, and a few metals that hardly superconduct, or don't, got transitions of up to 12 K."}, "notes": ["The mesh of phonons stands for a supercell 13 Å wide. The electrons' smearing of 0.4 eV, with which the phonons were calculated, can hide a weak charge-density wave. For the sums over the Fermi surface, the phonons and their coupling were interpolated onto a much denser mesh.", "A transition temperature of zero means that none was found down to 0.1 K."], "values": {"electron_phonon_coupling_lambda": 0.24, "lambda_by_the_element_that_moves": {"Mo": 0.11, "B": 0.13}, "three_lowest_branches_share_of_lambda_percent": 18, "most_strongly_coupled_share_of_the_zone_that_gives_half_of_lambda_percent": 21, "superconducting_temperature_K": 0.0, "superconducting_temperature_at_other_mu_star_K": {"0.10": 0, "0.16": 0}, "superconducting_temperature_anisotropic_K": 0.0, "sommerfeld_coefficient_with_phonon_enhancement_mJ_per_K2_per_mol_of_formula_units": 1.3, "states_of_both_spins_at_fermi_level_per_eV_per_atom": 0.11, "plasma_energy_eV": 3.0, "root_mean_square_fermi_speed_1e6_m_per_s": 0.53, "coupling_weighted_logarithmic_mean_phonon_energy_meV": 48, "coupling_weighted_root_mean_square_phonon_energy_meV": 65, "lambda_times_mean_square_phonon_energy_meV2": 1000, "phonon_energy_below_which_half_of_lambda_lies_meV": 54, "highest_phonon_energy_meV": 120}, "structure": {"cell": {"a": 5.205, "c": 9.353}, "sites": [["Mo", "6c", 0, 0, 0.1647], ["B", "18f", 0.3349, 0, 0]], "relaxed_in": "r²SCAN", "starting_structure": "a calculated one from the Materials Project"}, "ground_state": {"method": "r²SCAN", "program": "dft", "energy_above_hull_meV_per_atom": 2, "magnetic_order": "none"}, "notes_on_the_results": {"notes": ["With an eighth of the points on the mesh for the Fermi surface, λ comes out 2% higher. The density of states on the mesh for the Fermi surface is 4% below the converged one, so λ is probably about as much too low. The figure that is given for the states at the Fermi level is the converged one, and not the mesh's. The phonons' own mesh wasn't refined. The phonons were calculated directly at none of the wavevectors that would double the primitive cell, so an instability there could be missed."]}, "run_times": {"this_property": ["r²SCAN single point, 2 runs (8 atoms): 7 s (175 k-points) and 10 s (1,350 k-points) on 4 vCPUs.", "r²SCAN relaxation (8 atoms, 576 k-points, 2 steps): 5 s on 4 vCPUs (Intel Xeon 6975P-C).", "r²SCAN DFPT electron–phonon coupling with its ground state, Boltzmann resistivity and Eliashberg equations (8 atoms, 9×9×9 k-mesh, 3×3×3 q-mesh, 20×20×20 fine k- and q-mesh): 17 min on 60 vCPUs (AMD EPYC).", "Together these used 17 vCPU-hours."]}}